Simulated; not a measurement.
{"formula": "NaPtPaSe3", "space_group": "Cmcm", "property": "magnetic ground state among collinear orders", "method": {"name": "r²SCAN", "program": "dft", "known_error": "On compounds of Ce, Yb and the actinides in our tests, it told rightly whether a magnet has a net moment or is an antiferromagnet in 29 of 41, and gave moments to 30 of 43 that have no magnetic order. Its competing phases and elements may have used any of our builds. Put on one zero, their energies agreed within 0.13 meV per atom in nine of ten, but about one magnetic run in fifty ended in another state."}, "notes": ["The values leave out spin–orbit coupling.", "Few compounds of Pa have been made, so a missing competing phase is likelier than usual.", "The ground state's two gaps alone don't show whether spin–orbit coupling has inverted the bands.", "With spin–orbit coupling a gap in r²SCAN is usually too narrow, unless the bands are inverted, so it needn't be nearer the real one than the gap without."], "caution": "Some of these results are doubtful; see the notes after them.", "values": {"magnetic_order": "none", "kind_of_order_is_decided_in_this_method": true, "net_moment_μB_per_formula_unit": 0.0}, "structure": {"cell": {"a": 4.001, "b": 13.998, "c": 10.263}, "sites": [["Na", "4c", 0, 0.2337, 0.25], ["Pt", "4c", 0, 0.5247, 0.25], ["Pa", "4a", 0, 0, 0], ["Se", "4c", 0, 0.9109, 0.25], ["Se", "8f", 0, 0.3615, 0.5597]], "relaxed_in": "r²SCAN", "starting_structure": "a calculated one from the Alexandria database"}, "ground_state": {"method": "r²SCAN", "program": "dft", "energy_above_hull_meV_per_atom": 32}, "notes_on_the_results": {"notes": ["No moments survive from a start with parallel spins.", "In r²SCAN, a gap as narrow as this crystal's is often half the real one, or less."]}}